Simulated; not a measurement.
{"formula": "BaNb(PO4)2", "space_group": "C2/m", "property": "vacancy", "of": {"defect": "O vacancy", "site": ["O", "4i", 0.3106, 0, 0.8927], "charge": 0}, "method": {"name": "r²SCAN supercell, relaxed in a fixed cell", "program": "dft", "known_error": "In 25 pure metals the vacancy's energy was 0.3 eV from the measured one on average and up to 1.1 eV off, and O's in twelve oxides 0.8 eV and up to 1.9; no alloy or metallic compound was checked, and of magnetic compounds only two oxides, whose O vacancies were 0.3 and 0.9 eV too high."}, "notes": ["It is in an antiferromagnetic supercell of 96 atoms that repeats every 10.6 Å.", "In the compound the chemical potential of O is at most its element's, and wherever it is lower, the vacancy costs less by as much.", "Only the neutral defect was calculated, though in a crystal with a gap a charged one may cost less.", "An element's sites are numbered in the order in which the structure lists them.", "The remaining notes are on the crystal's structure and ground state.", "r²SCAN can choose the wrong magnetic order, or give one to a crystal that really has none."], "caution": "Some of these results are doubtful; see the notes after them.", "values": {"formation_energy_with_its_atom_put_in_its_element_eV": 4.59, "the_same_with_no_atom_moved_eV": 4.92, "element_as": "O₂ molecules", "change_of_net_moment_muB": 0.0}, "structure": {"cell": {"a": 8.402, "b": 5.304, "c": 7.913, "beta": 95.05}, "sites": [["Ba", "2a", 0, 0, 0], ["Nb", "2c", 0, 0, 0.5], ["P", "4i", 0.3668, 0, 0.7167], ["O", "4i", 0.2285, 0, 0.5732], ["O", "4i", 0.3106, 0, 0.8927], ["O", "8j", 0.0331, 0.2607, 0.3081]], "relaxed_in": "r²SCAN", "starting_structure": "a calculated one, made by putting other elements into a structure from the Materials Project or the Crystallography Open Database and relaxing it with the learned potential PET-OMat"}, "ground_state": {"method": "r²SCAN", "program": "dft", "energy_above_hull_meV_per_atom": 13, "magnetic_order": "antiferromagnetic"}, "notes_on_the_results": {"notes": ["Those differ slightly, which adds to the error of any difference between the runs, and can by itself fail a check.", "Of the sites that DFT relaxed, the cheapest is O2.", "Relaxing moves the nearest atom, P, by 0.14 Å inwards.", "The crystal's gap in r²SCAN is 0.92 eV, and the vacancy leaves no level deep in it, and no free electrons or holes. Its filled levels lie in the valence band or near it, so any electrons that it frees lie that low, which doesn't rule out a deep donor.", "A learned potential (PET-OMat) gave DFT its first guesses, and found no other low minimum by pushing the atoms around this vacancy. Also relaxed: O3, 0.12 eV higher (its largest move is O's 0.64 Å and its shortest new contact is Nb–P at 2.76 Å); another O3, 0.12 eV higher (its largest move is O's 0.64 Å and its shortest new contact is Nb–P at 2.76 Å); O1, 0.15 eV higher (its largest move is P's 0.45 Å and its shortest new contact is Nb–P at 2.77 Å).", "The remaining notes are on the crystal's structure and ground state.", "Without a U, the gap in r²SCAN of a compound with moments on an open d shell can be several times too narrow."]}, "run_times": {"this_property": ["The learned potential PET-OMat, relaxations of a supercell with a vacancy (95 atoms, 4 defect positions): 4.9 min on 16 vCPUs (AMD EPYC).", "r²SCAN relaxation in a fixed cell, 8 runs (8 k-points, spin-polarised): from 1.8 min (96 atoms, 5 steps) to 3.6 min (95 atoms, 13 steps) on 16 vCPUs, summing to 20 min.", "r²SCAN single point, 9 runs (spin-polarised): from 11 s (24 atoms, 32 k-points) to 9.1 min (95 atoms, 36 k-points) on 16 vCPUs, summing to 25 min.", "r²SCAN single point (95 atoms, 36 k-points, spin-polarised): 20 min on 16 vCPUs (AMD EPYC).", "Together these used 19 vCPU-hours.", "Its runs, timed or not, include those on the perfect crystal, but not any shared ones behind its element's energy."]}}